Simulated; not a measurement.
{"formula": "Fe2MnAl", "space_group": "Immm", "property": "orbital make-up of the electronic states", "method": {"name": "r²SCAN, with Löwdin's projections of the states", "program": "our DFT code", "known_error": "In our tests on 61 crystals, our DFT code and VASP agreed within 0.05 eV on a centre and 1 point on a share nine times in ten, but another choice of orbitals often changes a share by 10 to 60% of itself, and typically moves a centre by 0.1 eV, or by 0.3 for an early metal's d and 0.7 for a metal's p."}, "notes": ["Our DFT code projects the states on free atoms' orbitals, made orthogonal by Löwdin's method, and our own script averages over energy, so counts and shares are approximate.", "A shell's centre is the mean energy of the middle 80% of its filled states, over all its element's atoms, and its marks are the means around their 10% and 90% points. Its count includes its share of the bonds, so a formally empty shell has one too.", "Energies are from the Fermi level, and states are counted down to −12 eV, or −17 for Al 3p. A shell may have gaps between its marks, so its centre is a mean and needn't be a level. Weight in a distant band can pull a mark far out, and the centre too.", "Densities of states are of both spins, and are converged to about 5%, except beside narrow peaks and in dips. Those at the Fermi level are averaged over about 0.1 eV, so beside a steep edge they take in its tail.", "The rest of the states lies in shells that aren't named, such as most elements' outer s, or in no orbital, as between the atoms. Most metals' empty p shells aren't projected on, so their neighbours' counts and shares take in part of that weight.", "The remaining notes are on the crystal's structure and ground state.", "r²SCAN puts the magnetic metals Cr, Fe and Co too low in energy beside many of their compounds, so one that has been made can seem unstable, most of all where that element is among its competing phases.", "r²SCAN can give a metal moments that are too large, or that the real one lacks, and can choose the wrong order."], "caution": "The crystal's structure or ground state is in some doubt; see the notes after the results.", "values": {"filled_shells": {"Fe 3d": {"electrons_per_atom": 6.8, "centre_eV": -2.53, "lower_mark_eV": -4.4, "upper_mark_eV": -0.7}, "Mn 3d": {"electrons_per_atom": 5.7, "centre_eV": -2.77, "lower_mark_eV": -4.5, "upper_mark_eV": -0.8}, "Al 3p": {"electrons_per_atom": 2.7, "centre_eV": -3.6, "lower_mark_eV": -6.6, "upper_mark_eV": -0.8}}, "states_at_the_fermi_level_per_eV_per_atom": 0.59, "mean_states_per_eV_per_atom_in_ranges_from_the_fermi_level": {"−1.5 to 0 eV": 0.92, "−0.3 to 0 eV": 0.7, "0 to 0.3 eV": 0.47, "0 to 1.5 eV": 0.68}, "shares_at_the_fermi_level_percent": {"Fe 3d": 55, "Mn 3d": 20, "Al 3p": 13, "the rest": 12}, "states_at_the_fermi_level_per_eV_per_atom_of_its_element": {"Fe 3d": 0.66, "Mn 3d": 0.48, "Al 3p": 0.3}}, "structure": {"cell": {"a": 3.276, "b": 3.941, "c": 7.814}, "sites": [["Fe", "4i", 0, 0, 0.2459], ["Mn", "2b", 0, 0.5, 0.5], ["Al", "2d", 0.5, 0, 0.5]], "relaxed_in": "r²SCAN", "starting_structure": "a calculated one from the Alexandria database"}, "ground_state": {"method": "r²SCAN", "program": "our DFT code", "energy_above_hull_meV_per_atom": 75, "magnetic_order": "antiferromagnetic", "kind_of_order_is_decided_in_this_method": false}, "notes_on_the_results": {"notes": ["Within 1.5 eV of the Fermi level the density of states, per eV and atom and averaged over about 0.1 eV, is highest (1.44) at the lower end of that range. Within 1.5 eV of the Fermi level it is lowest (0.45) at +0.20 eV.", "The remaining notes are on the crystal's structure and ground state.", "Another structure of this formula, one from the Materials Project in space group F-43m, lies 61 meV per atom below the crystal.", "The magnetic order is undecided, since the lowest states are too close to rank with confidence.", "Against the structure on which the magnetic orders were first compared, the lowest one's relaxation strains the crystal by up to 3.4%."]}, "run_times": {"this_property": ["Our DFT code, r²SCAN single point with density of states (8 atoms, 495 k-points, 3,060-point k-mesh for the density of states, spin-polarised): 45 s on 16 vCPUs (Intel Xeon)."]}}